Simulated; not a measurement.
{"formula": "La2Co2SnGeC", "space_group": "Cm", "property": "plasma frequency and Fermi velocity", "method": {"name": "r²SCAN", "program": "The DFT code and BoltzTraP2 26.3.1", "known_error": "In our tests on 28 metals, its plasma frequencies missed the measured ones by 13% in the median and were mostly too high, most of all in the magnets Fe and FeSn, at 1.7 and 2.6 times the measured."}, "notes": ["BoltzTraP2 interpolated the bands from 457 irreducible k-points. The sums over the Fermi surface are at 300 K, without spin–orbit coupling. The plasma frequency is Drude's, unscreened. All electrons are taken to have one mean free path λ, which isn't calculated. Correlations that make electrons heavier are left out.", "The remaining notes are on the crystal's structure and ground state.", "r²SCAN puts the magnetic metals Cr, Fe and Co too low in energy beside many of their compounds, so one that has been made can seem unstable, most of all where that element is among its competing phases."], "values": {"plasma_frequency_eV": 3.09, "rms_fermi_velocity_1e5_m_per_s": 3.59, "resistivity_times_mean_free_path_1e-16_ohm_m2": 19.5, "lowest_plasma_frequency_eV": 2.69, "highest_plasma_frequency_eV": 3.29, "resistivity_times_mean_free_path_along_best_axis_1e-16_ohm_m2": 18.0, "resistivity_times_mean_free_path_along_worst_axis_1e-16_ohm_m2": 21.7}, "structure": {"cell": {"a": 11.192, "b": 4.252, "c": 7.316, "beta": 128.05}, "sites": [["La", "2a", 0, 0, 0], ["La", "2a", 0.1121, 0, 0.6373], ["Co", "2a", 0.3641, 0, 0.5576], ["Co", "2a", 0.7255, 0, 0.0764], ["Sn", "2a", 0.3796, 0, 0.2149], ["Ge", "2a", 0.7392, 0, 0.426], ["C", "2a", 0.5472, 0, 0.8132]], "relaxed_in": "r²SCAN", "starting_structure": "a calculated one from the Open Quantum Materials Database"}, "ground_state": {"method": "r²SCAN", "program": "dft", "energy_above_hull_meV_per_atom": 51, "magnetic_order": "none"}, "notes_on_the_results": {"notes": ["The plasma frequency is 3.29 eV along b, 3.26 at 3° from the normal to the bc plane and 2.69 at 3° from c, with a root mean square of 3.09. On their own k-mesh, these sums have 0.56 states per eV and atom at the Fermi level.", "The resistivity times λ is 18.0 × 10⁻¹⁶ Ω m² along b, 19.2 at 4° from the normal to the bc plane and 21.7 at 4° from c, with a harmonic mean of 19.5."]}, "run_times": {"this_property": ["r²SCAN single point with band energies, 3 runs (7 atoms, 360 k-points): from 14 s (bands at 164 k-points) to 23 s (bands at 457 k-points) on 16 vCPUs (AMD EPYC), summing to 56 s.", "BoltzTraP2, band interpolation and Boltzmann transport, 2 runs (7 atoms, 4 bands): 3 s (164 irreducible k-points) and 3 s (457 irreducible k-points) on 4 vCPUs (Intel Xeon).", "Together these used 15 vCPU-minutes."]}}